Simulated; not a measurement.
{"formula": "CsPOS2", "space_group": "Immm", "property": "orbital make-up of the electronic states", "method": {"name": "r²SCAN+rVV10, with Löwdin's projections of the states", "program": "our DFT code", "known_error": "In our tests on 61 crystals, our DFT code and VASP agreed within 0.05 eV on a centre and 1 point on a share nine times in ten, but another choice of orbitals often changes a share by 10 to 60% of itself, and typically moves a centre by 0.1 eV, or by 0.3 for an early metal's d and 0.7 for a metal's p."}, "notes": ["Our DFT code projects the states on free atoms' orbitals, made orthogonal by Löwdin's method, and our own script averages over energy, so counts and shares are approximate.", "A shell's centre is the mean energy of the middle 80% of its filled states, over all its element's atoms, and its marks are the means around their 10% and 90% points. Its count includes its share of the bonds, so a formally empty shell has one too.", "What a shell has below the lowest energy that is counted, as in the 2s bands of N, O and F, is left out, so its count can be short.", "Energies are from the valence-band top, and states are counted down to −12 eV, or −17 for Cs 5p. A shell may have gaps between its marks, so its centre is a mean and needn't be a level. Weight in a distant band can pull a mark far out, and the centre too.", "The shares of the highest filled and the lowest empty state are means over any states that are degenerate with them. Those within 0.3 eV can differ, since a flatter band nearby can outweigh that state.", "The rest of the states lies in shells that aren't named, such as most elements' outer s, or in no orbital, as between the atoms. Most metals' empty p shells aren't projected on, so their neighbours' counts and shares take in part of that weight.", "The empty d shell of Cs isn't projected on, so the other atoms' shares take in part of that weight.", "These states are calculated without spin–orbit coupling, which would split Cs 5p.", "The remaining notes are on the crystal's structure and ground state.", "The gap in r²SCAN+rVV10 is typically 20 to 30% too narrow, by our tests."], "structure": {"cell": {"a": 6.91, "b": 9.009, "c": 9.172}, "sites": [["Cs", "4i", 0, 0, 0.2522], ["P", "4g", 0, 0.3643, 0], ["O", "4j", 0.5, 0, 0.3765], ["S", "8n", 0.2434, 0.2539, 0]], "relaxed_in": "r²SCAN+rVV10", "starting_structure": "a calculated one, made by putting other elements into a structure from the Materials Project or the Crystallography Open Database and relaxing it with the learned potential PET-OMat"}, "values": {"filled_shells": {"Cs 5p": {"electrons_per_atom": 6.0, "centre_eV": -7.04, "lower_mark_eV": -7.2, "upper_mark_eV": -6.8}, "P 3p": {"electrons_per_atom": 1.5, "centre_eV": -5.22, "lower_mark_eV": -8.3, "upper_mark_eV": -1.8}, "O 2p": {"electrons_per_atom": 4.8, "centre_eV": -5.25, "lower_mark_eV": -8.5, "upper_mark_eV": -2.4}, "S 3p": {"electrons_per_atom": 4.6, "centre_eV": -1.62, "lower_mark_eV": -4.9, "upper_mark_eV": -0.4}}, "shares_within_0.3_eV_of_the_valence_band_top_percent": {"S 3p": 95, "O 2p": 2, "the rest": 3}, "shares_within_0.3_eV_of_the_conduction_band_bottom_percent": {"P 3p": 45, "S 3p": 25, "O 2p": 1, "the rest": 28}, "shares_of_the_highest_filled_state_percent": {"S 3p": 98, "the rest": 2}, "shares_of_the_lowest_empty_state_percent": {"P 3p": 45, "S 3p": 27, "the rest": 27}}, "ground_state": {"method": "r²SCAN+rVV10", "program": "our DFT code", "energy_above_hull_meV_per_atom": 42, "magnetic_order": "none"}, "notes_on_the_results": {"notes": ["The highest energy at which Cs 5p holds most of the states is −6.84 eV, and the next band begins 0.50 eV above that."]}, "run_times": {"this_property": ["Our DFT code, r²SCAN+rVV10 single point with density of states (10 atoms, 5×5×5 k-mesh, 10×10×10 k-mesh for the density of states): 28 s on 16 vCPUs (Intel Xeon)."]}}